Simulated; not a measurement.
{"formula": "FrBa2Cr2F11", "space_group": "I4/mmm", "property": "Bader charges", "method": {"name": "r²SCAN+U (U = 1 eV on Cr), with Bader's analysis of the density", "program": "our DFT code", "known_error": "In our tests on over 100 crystals, our DFT code's and VASP's mean charges of an element differed by 0.01 e in the median, and by about 0.3 e at most, in perchlorates, where our DFT code's match a calculation with all the electrons."}, "notes": ["A Bader charge is not an oxidation state: in a salt it's usually smaller, and in an alloy it also counts how the atoms share the space.", "Our own script averages the atoms' charges, and gives any maximum of the density on a bond between two like atoms of a non-metal or metalloid to those atoms.", "The values leave out spin–orbit coupling.", "The remaining notes are on the crystal's structure and ground state.", "Nearly all the compounds of Fr from which the hull is built are copies of like elements' compounds, so a missing competing phase is likelier than usual.", "In our tests on five chlorides and bromides, the gap in r²SCAN with a U was up to 1.5 eV too narrow. We have tested no fluoride, whose gap may be several eV too narrow.", "r²SCAN+U can choose the wrong magnetic order, or give one to a crystal that really has none."], "structure": {"cell": {"a": 6.064, "c": 15.19}, "sites": [["Fr", "2a", 0, 0, 0], ["Ba", "4d", 0, 0.5, 0.25], ["Cr", "4e", 0, 0, 0.3728], ["F", "2b", 0, 0, 0.5], ["F", "4e", 0, 0, 0.2478], ["F", "16m", 0.2221, 0.2221, 0.3643]], "relaxed_in": "r²SCAN+U (U = 1 eV on Cr)", "starting_structure": "a guess, made by putting other elements into another crystal's structure, with its cell estimated from like compounds, by learned potentials and a fit to DFT's volumes"}, "values": {"mean_charges_e": {"Fr": 0.97, "Ba": 1.75, "Cr": 2.04, "F": -0.78}, "mean_basin_volumes_Å3": {"Fr": 40.4, "Ba": 23.1, "Cr": 7.5, "F": 14.9}}, "ground_state": {"method": "r²SCAN+U", "program": "our DFT code", "energy_above_hull_meV_per_atom": 0, "magnetic_order": "antiferromagnetic"}, "notes_on_the_results": {"notes": ["The basins leave out 5% of the cell, where the density is under 0.001 electrons per bohr³."]}, "run_times": {"this_property": ["Our DFT code, r²SCAN+U single point with Bader charges (16 atoms, 147 k-points, spin-polarised): 2.4 min on 4 vCPUs (Intel Xeon)."]}}